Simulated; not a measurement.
{"formula": "NbON", "space_group": "C2/m", "property": "orbital make-up of the electronic states", "method": {"name": "r²SCAN, with Löwdin's projections of the states", "program": "our DFT code", "known_error": "In our tests on 61 crystals, our DFT code and VASP agreed within 0.05 eV on a centre and 1 point on a share nine times in ten, but another choice of orbitals often changes a share by 10 to 60% of itself, and typically moves a centre by 0.1 eV, or by 0.3 for an early metal's d and 0.7 for a metal's p."}, "notes": ["Our DFT code projects the states on free atoms' orbitals, made orthogonal by Löwdin's method, and our own script averages over energy, so counts and shares are approximate.", "A shell's centre is the mean energy of the middle 80% of its filled states, over all its element's atoms, and its marks are the means around their 10% and 90% points. Its count includes its share of the bonds, so a formally empty shell has one too.", "What a shell has below the lowest energy that is counted, as in the 2s bands of N, O and F, is left out, so its count can be short.", "Energies are from the valence-band top, and states are counted down to −12 eV. A shell may have gaps between its marks, so its centre is a mean and needn't be a level. Weight in a distant band can pull a mark far out, and the centre too.", "The shares of the highest filled and the lowest empty state are means over any states that are degenerate with them. Those within 0.3 eV can differ, since a flatter band nearby can outweigh that state.", "The rest of the states lies in shells that aren't named, such as most elements' outer s, or in no orbital, as between the atoms. Most metals' empty p shells aren't projected on, so their neighbours' counts and shares take in part of that weight.", "The remaining notes are on the crystal's structure and ground state.", "The gap in r²SCAN is typically 20 to 30% too narrow, by our tests."], "structure": {"cell": {"a": 13.064, "b": 3.852, "c": 6.778, "beta": 107.85}, "sites": [["Nb", "4i", 0.1041, 0, 0.216], ["Nb", "4i", 0.1863, 0, 0.8095], ["O", "4i", 0.1414, 0, 0.5084], ["O", "4i", 0.3665, 0, 0.7907], ["N", "4i", 0.053, 0, 0.8611], ["N", "4i", 0.2583, 0, 0.1464]], "relaxed_in": "r²SCAN", "starting_structure": "a calculated one from the Materials Project"}, "values": {"filled_shells": {"Nb 4d": {"electrons_per_atom": 2.6, "centre_eV": -3.65, "lower_mark_eV": -5.3, "upper_mark_eV": -1.4}, "O 2p": {"electrons_per_atom": 4.8, "centre_eV": -3.14, "lower_mark_eV": -5.2, "upper_mark_eV": -1.1}, "N 2p": {"electrons_per_atom": 4.1, "centre_eV": -2.18, "lower_mark_eV": -4.6, "upper_mark_eV": -0.3}}, "shares_within_0.3_eV_of_the_valence_band_top_percent": {"N 2p": 82, "O 2p": 10, "Nb 4d": 5, "the rest": 4}, "shares_within_0.3_eV_of_the_conduction_band_bottom_percent": {"Nb 4d": 87, "N 2p": 7, "O 2p": 4, "the rest": 1}, "shares_of_the_highest_filled_state_percent": {"N 2p": 83, "O 2p": 12, "Nb 4d": 2, "the rest": 3}, "shares_of_the_lowest_empty_state_percent": {"Nb 4d": 83, "N 2p": 9, "O 2p": 7, "the rest": 1}}, "ground_state": {"method": "r²SCAN", "program": "our DFT code", "energy_above_hull_meV_per_atom": 58, "magnetic_order": "none"}, "notes_on_the_results": {"notes": ["The remaining notes are on the crystal's structure and ground state.", "The crystal lies 58 meV per atom above another structure of this formula, a measured one (COD 1525453) in space group P2_1/c."]}, "run_times": {"this_property": ["Our DFT code, r²SCAN single point with density of states (12 atoms, 196 k-points, 2,025-point k-mesh for the density of states): 24 s on 16 vCPUs (AMD EPYC)."]}}